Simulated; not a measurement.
{"formula": "Pr2SnS5", "space_group": "Pbam", "property": "Bader charges", "method": {"name": "r²SCAN, with Bader's analysis of the density", "program": "our DFT code", "known_error": "In our tests on ten compounds of lanthanides with 4f in the core, our DFT code's charge on the lanthanide was 0.03 to 0.08 e higher than VASP's, and no other element's differed by more."}, "notes": ["Sites are numbered by element in the order of the structure's list, and are given only where an element's atoms differ by 0.05 e or more.", "A Bader charge is not an oxidation state: in a salt it's usually smaller, and in an alloy it also counts how the atoms share the space.", "Our own script averages the atoms' charges, and gives any maximum of the density on a bond between two like atoms of a non-metal or metalloid to those atoms.", "The values leave out spin–orbit coupling.", "The remaining notes are on the crystal's structure and ground state.", "Pr is calculated as trivalent, with its 4f electrons held in the core, so their moment and levels are left out. Its PAW file is pslibrary's, regenerated with an added f projector that was set by agreement with VASP.", "The ground state's values with spin–orbit coupling are our DFT code's without it, plus the changes that VASP finds in r²SCAN, since our DFT code can't add it with our PAW files that hold 4f electrons in the core."], "caution": "The crystal's structure or ground state is in some doubt; see the notes after the results.", "structure": {"cell": {"a": 7.935, "b": 11.381, "c": 3.97}, "sites": [["Pr", "4g", 0.0603, 0.3293, 0], ["Sn", "2b", 0, 0, 0.5], ["S", "2d", 0, 0.5, 0.5], ["S", "4g", 0.1811, 0.0776, 0], ["S", "4h", 0.1532, 0.8017, 0.5]], "relaxed_in": "r²SCAN", "starting_structure": "a measured one from the Crystallography Open Database"}, "values": {"mean_charges_e": {"Pr": 1.98, "Sn": 1.68, "S": -1.13}, "charges_of_unlike_sites_e": {"S1": -1.22, "S2": -1.02, "S3": -1.19}, "mean_basin_volumes_Å3": {"Pr": 19.0, "Sn": 15.0, "S": 25.3}}, "ground_state": {"method": "r²SCAN", "program": "our DFT code", "energy_above_hull_meV_per_atom": 0, "magnetic_order_without_4f_moments": "none"}, "notes_on_the_results": {"notes": ["The remaining notes are on the crystal's structure and ground state.", "The ground state's band edges weren't searched for again with spin–orbit coupling, so its gap with that may be too wide.", "In r²SCAN, a gap as narrow as this crystal's is often half the real one, or less."]}, "run_times": {"this_property": ["Our DFT code, r²SCAN single point with Bader charges (16 atoms, 120 k-points): 31 s on 4 vCPUs (AMD EPYC)."]}}